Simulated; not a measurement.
{"formula": "Ta6VMn5", "space_group": "Cmmm", "property": "plasma frequency and Fermi velocity", "method": {"name": "r²SCAN", "program": "The DFT code and BoltzTraP2 26.3.1", "known_error": "In our tests on 28 metals, its plasma frequencies missed the measured ones by 13% in the median and were mostly too high, most of all in the magnets Fe and FeSn, at 1.7 and 2.6 times the measured."}, "notes": ["BoltzTraP2 interpolated the bands from 9936 irreducible k-points. The sums over the Fermi surface are at 300 K, without spin–orbit coupling. The plasma frequency is Drude's, unscreened. All electrons are taken to have one mean free path λ, which isn't calculated. Correlations that make electrons heavier are left out.", "These are the figures of the magnetic order that is given, and can change much with that order.", "The remaining notes are on the crystal's structure and ground state.", "r²SCAN can give a metal moments that are too large, or that the real one lacks, and can choose the wrong order."], "values": {"plasma_frequency_eV": 3.76, "rms_fermi_velocity_1e5_m_per_s": 4.41, "resistivity_times_mean_free_path_1e-16_ohm_m2": 17.2, "lowest_plasma_frequency_eV": 3.41, "highest_plasma_frequency_eV": 3.98, "resistivity_times_mean_free_path_along_best_axis_1e-16_ohm_m2": 15.2, "resistivity_times_mean_free_path_along_worst_axis_1e-16_ohm_m2": 21.5, "spin_polarisation_of_current_percent": -5}, "structure": {"cell": {"a": 4.329, "b": 12.991, "c": 6.139}, "sites": [["Ta", "4k", 0, 0, 0.2534], ["Ta", "8n", 0, 0.3316, 0.252], ["V", "2b", 0.5, 0, 0], ["Mn", "2c", 0.5, 0, 0.5], ["Mn", "4i", 0, 0.1663, 0], ["Mn", "4j", 0, 0.1675, 0.5]], "relaxed_in": "r²SCAN", "starting_structure": "a calculated one from the Alexandria database"}, "ground_state": {"method": "r²SCAN", "program": "dft", "energy_above_hull_meV_per_atom": 42, "magnetic_order": "ferromagnetic"}, "notes_on_the_results": {"notes": ["The plasma frequency is 3.98 eV along a, 3.88 along c and 3.41 along b, with a root mean square of 3.76.", "The resistivity times λ is 15.2 × 10⁻¹⁶ Ω m² along a, 16.2 along c and 21.5 along b, with a harmonic mean of 17.2.", "The mean plasma frequency is 2.59 eV for the majority spin and 2.73 eV for the minority spin, which add in squares. In these sums the two spins have 0.11 and 0.30 states per eV and atom, with root-mean-square velocities of 5.93 and 3.72 × 10⁵ m/s. With one relaxation time, the current's spin polarisation is 5%, in favour of the minority spin."]}, "run_times": {"this_property": ["r²SCAN single point with band energies, 36 runs (12 atoms, 540 k-points, spin-polarised): from 27 s (bands at 88 k-points) to 58 s (bands at 552 k-points) on 16 vCPUs (AMD EPYC), summing to 28 min.", "BoltzTraP2, band interpolation and Boltzmann transport, 4 runs (12 atoms, 18 bands): from 8 s (88 irreducible k-points) to 17 s (1,296 irreducible k-points) on 4 vCPUs (AMD EPYC), summing to 45 s.", "BoltzTraP2, band interpolation and Boltzmann transport, 2 runs (12 atoms, 18 bands): 48 s (3,531 irreducible k-points) and 9.7 min (9,936 irreducible k-points) on 32 vCPUs (AMD EPYC).", "Together these used 13 vCPU-hours."]}}